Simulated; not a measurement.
{"formula": "Co3VSe4", "space_group": "R3m", "property": "phonon spectrum", "method": {"name": "harmonic phonons by finite displacements in r²SCAN", "program": "Our DFT code for the forces and phonopy 4.13 for the interpolation, with our own scripts for the force constants and sums", "known_error": "In our tests of r²SCAN, 11 of 136 crystals with a measured structure had an imaginary mode, and in 7 crystals whose lowest mode was at 20i to 73i cm⁻¹, VASP's lay within 9 cm⁻¹ of it."}, "notes": ["The force constants are from frozen waves at 4 distinct wavevectors, on a superlattice that is at least 11 Å across.", "The LO–TO splitting is from Born charges and ε∞ found by perturbation theory in our DFT code with PBEsol+U, on the crystal as relaxed in PBEsol+U, with a U of 3.32 eV on Co and 2.4 eV on V, so the longitudinal modes and the highest frequency are less sure than the rest.", "The optical frequencies at Γ are without the shift of the longitudinal modes.", "The zone's boundary is listed only where a wave doubles the cell.", "The dispersion's lines are in the reciprocal axes of the conventional cell, and run from Γ up to the wave that doubles the primitive cell. A point with * is interpolated, which is least sure for the lowest branches, and can make a real mode imaginary. At ζ = 0 the longitudinal modes have their shift for that direction.", "A negative frequency is an imaginary one.", "Wavevectors q are in the reciprocal axes of the conventional cell.", "The remaining notes are on the crystal's structure and ground state.", "r²SCAN's large moments can open a gap in a chalcogenide or pnictide of Fe, Co or Ni that is really a metal, as FeSe is, though a real gap may also be over twice as wide.", "r²SCAN can choose the wrong magnetic order, or give one to a crystal that really has none.", "r²SCAN puts the magnetic metals Cr, Fe and Co too low in energy beside many of their compounds, so this crystal's energy above the hull may be too high."], "caution": "Some of these results are doubtful; see the notes after them.", "values": {"has_imaginary_modes": true, "most_imaginary_frequency_cm-1": -17, "most_imaginary_at": "q = (0, 0, 3/2)", "highest_frequency_cm-1": 353, "optical_frequencies_at_gamma_cm-1": [44, 82, 82, 129, 133, 133, 177, 177, 193, 193, 205, 217, 229, 230, 230, 245, 253, 253, 335, 337, 337], "highest_longitudinal_frequency_at_gamma_cm-1": 339, "frequencies_at_zone_boundary_cm-1": {"q = (0, 0, 3/2)": [-17, 49, 49, 82, 90, 90, 94, 94, 166, 170, 170, 180, 215, 215, 223, 232, 232, 234, 248, 254, 254, 326, 353, 353], "q = (0, 1/2, 1)": [34, 61, 62, 77, 82, 90, 99, 134, 136, 160, 166, 188, 196, 208, 227, 232, 234, 237, 242, 252, 256, 328, 346, 349], "q = (1/2, 0, 1/2)": [38, 44, 56, 69, 82, 83, 122, 131, 132, 162, 171, 184, 194, 203, 226, 231, 234, 237, 241, 253, 254, 331, 339, 344]}, "dispersion_cm-1": {"(ζ, 0, 0)": {"ζ = 0": [0, 0, 0, 44, 82, 82, 129, 133, 133, 177, 177, 193, 195, 205, 217, 229, 230, 230, 245, 253, 254, 335, 337, 339], "ζ = 3/8*": [32, 37, 56, 57, 78, 79, 124, 130, 137, 168, 169, 190, 194, 210, 219, 230, 234, 235, 241, 253, 256, 331, 340, 343], "ζ = 3/4*": [33, 55, 56, 73, 79, 89, 106, 119, 148, 163, 167, 184, 202, 210, 226, 231, 235, 235, 242, 253, 254, 328, 346, 348], "ζ = 9/8*": [24, 52, 56, 77, 84, 85, 105, 115, 151, 164, 165, 183, 206, 210, 226, 232, 234, 234, 243, 253, 254, 328, 348, 349], "ζ = 3/2": [34, 61, 62, 77, 82, 90, 99, 134, 136, 160, 166, 188, 196, 208, 227, 232, 234, 237, 242, 252, 256, 328, 346, 349]}, "(ζ, ζ, 0)": {"ζ = 0": [0, 0, 0, 44, 82, 82, 129, 133, 133, 177, 177, 193, 195, 205, 217, 229, 230, 230, 245, 253, 254, 335, 337, 339], "ζ = 1/6*": [27, 29, 45, 54, 79, 81, 127, 132, 135, 170, 173, 189, 195, 210, 217, 230, 232, 234, 242, 253, 256, 332, 339, 341], "ζ = 1/4*": [38, 41, 59, 60, 78, 80, 121, 132, 136, 166, 169, 187, 195, 211, 220, 230, 234, 236, 240, 253, 256, 331, 341, 344], "ζ = 1/3*": [43, 48, 65, 66, 79, 84, 112, 133, 136, 165, 165, 186, 195, 211, 223, 231, 235, 237, 239, 253, 256, 329, 344, 346], "ζ = 1/2": [34, 61, 62, 77, 82, 90, 99, 134, 136, 160, 166, 188, 196, 208, 227, 232, 234, 237, 242, 252, 256, 328, 346, 349]}, "(0, 0, ζ)": {"ζ = 0": [0, 0, 0, 44, 82, 82, 129, 133, 133, 177, 177, 193, 193, 206, 217, 229, 230, 230, 246, 253, 253, 337, 337, 337], "ζ = 3/8*": [27, 27, 40, 44, 83, 83, 131, 131, 133, 169, 169, 198, 198, 198, 222, 229, 231, 231, 244, 253, 253, 335, 339, 339], "ζ = 3/4*": [30, 47, 47, 74, 82, 82, 121, 121, 143, 162, 162, 188, 204, 204, 226, 231, 234, 234, 242, 253, 253, 330, 344, 344], "ζ = 9/8*": [11, 53, 53, 83, 83, 83, 104, 104, 158, 167, 167, 182, 211, 211, 225, 233, 234, 234, 245, 253, 253, 327, 350, 350], "ζ = 3/2": [-17, 49, 49, 82, 90, 90, 94, 94, 166, 170, 170, 180, 215, 215, 223, 232, 232, 234, 248, 254, 254, 326, 353, 353]}}, "density_of_states": {"bin_width_cm-1": 20, "percent_of_modes": [0, 3, 8, 7, 6, 3, 7, 2, 9, 7, 6, 16, 12, 0, 0, 0, 5, 8], "percent_imaginary": "<0.1"}, "mean_frequency_cm-1": null, "zero_point_energy_meV_per_atom": null, "vibrational_entropy_J_per_K_mol_atoms": null, "isochoric_heat_capacity_J_per_K_mol_atoms": null}, "structure": {"cell": {"a": 7.935, "c": 9.18}, "sites": [["Co", "9b", 0.1634, 0.8366, 0], ["V", "3a", 0, 0, 0.1851], ["Se", "3a", 0, 0, 0.9227], ["Se", "9b", 0.1651, 0.8349, 0.2605]], "relaxed_in": "r²SCAN", "starting_structure": "a calculated one from the Alexandria database"}, "ground_state": {"method": "r²SCAN", "program": "our DFT code", "energy_above_hull_meV_per_atom": 33, "magnetic_order": "antiferromagnetic"}, "notes_on_the_results": {"notes": ["There are imaginary modes at 1 of the 4 wavevectors that were calculated. The lowest calculated mode is 17i cm⁻¹ at q = (0, 0, 3/2). It has 52% of its kinetic energy on Co and 48% on Se, and moves the atoms mostly perpendicular to c. Co moves furthest. So the crystal would probably distort at 0 K, unless zero-point motion prevents it. Heat can make such a structure stable, which harmonic phonons can't show.", "The sums over the modes don't count as values, since they need every mode to be real. With every imaginary mode taken as a real one of the same size, the sums over the zone give a mean frequency of 182 cm⁻¹, a zero-point energy of 33.9 meV per atom, and at 298 K an entropy of 33.4 and a heat capacity of 23.1 J/(K·mol of atoms). The lowest gap in the spectrum runs from 257 to 326 cm⁻¹.", "The forces are those of its calculated antiferromagnetic order at 0 K.", "The remaining notes are on the crystal's structure and ground state.", "The crystal's relaxation began in space group P-43m with 8 atoms in the primitive cell, and didn't keep that symmetry."]}, "run_times": {"this_property": ["Our DFT code, r²SCAN single point, 47 runs (spin-polarised): from 26 s (16 atoms, 6×6×6 k-mesh) to 3.9 min (32 atoms, 108 k-points) on 16 vCPUs, summing to 91 min.", "Our DFT code, PBEsol+U single point, 5 runs (16 atoms, spin-polarised): from 6 s (16 k-points, light settings) to 26 s (5×5×5 k-mesh) on 4 vCPUs (AMD EPYC), summing to 63 s.", "Our DFT code, PBEsol+U search for the lowest filling of the orbitals, 2 runs (16 atoms, 2×2×2 k-mesh, spin-polarised, light settings): 8 to 49 s each on 4 vCPUs (AMD EPYC).", "Our DFT code, PBEsol+U relaxation (16 atoms, 3×3×3 k-mesh, spin-polarised, 6 steps): 22 s on 4 vCPUs (AMD EPYC).", "Our DFT code, PBEsol+U single point with band energies, 3 runs (16 atoms, 5×5×5 k-mesh, spin-polarised): from 13 s (bands at 15 k-points) to 25 s (bands at 32 k-points) on 16 vCPUs (AMD EPYC), summing to 63 s.", "Our DFT code, PBEsol+U DFPT permittivity and Born charges with their ground state (16 atoms, 4×4×4 k-mesh, 6×6×6 k-mesh for the field's response in a reduced basis, spin-polarised): 4.9 min on 16 vCPUs (AMD EPYC).", "phonopy, phonon spectrum and thermal properties from given force constants (8 atoms): 2 s on 4 vCPUs (AMD EPYC).", "phonopy, phonon density of states from given force constants (8 atoms): 2 s on 4 vCPUs (AMD EPYC).", "phonopy, phonon dispersion from given force constants (8 atoms): 1 s on 4 vCPUs (AMD EPYC).", "Together these used 26 vCPU-hours."]}}